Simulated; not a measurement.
{"material": "HfO2 with S on 3.12% of the anion sites, stress-free", "series": ["Fluorite oxides with 2 S on anion sites, in a cell of 32 formula units, stress-free: the host changes", "HfO2 with n S on anion sites, in a cell of 32 formula units, stress-free: the number n changes"], "method": "Plane-wave PAW DFT in our DFT code, with static nuclei, in a neutral periodic cell of 32 formula units, Hf32O62S2. Structures were searched with the learned potential PET-MAD, which also proposed the steps, and relaxed on r²SCAN+rVV10's forces at the k-point (¼, ¼, ¼). Values in r²SCAN, PBEsol and LDA are each relaxed again in that functional, on its own lattice, and HSE06's are single points on the r²SCAN+rVV10 structures. Energies, gaps and charges are taken on four k-points that include Γ, after a search for lower electronic states, which also tries spin in the main method, and in the others if the gap is narrow. A gap is between the last filled and the first empty level there, a defect's included. The smooth cutoff is centred at 570 eV, or 510 eV in HSE06. The cell's edges are free and its angles held, but for the monoclinic phase's own. The polar phase's long axis is a, its polar and spacer layers alternate along b, and its polar axis is c. Space groups are those of the pure oxides. Each phase was tested for a plateau by relaxing its atoms further, towards 0.001 eV/Å, and then its cell if they moved, and any fall of over 0.5 meV per formula unit was kept. Coordinations are Hoppe's effective ones, with their weighted bond lengths. PET-MAD tried each compensating vacancy or guest anion on each site in turn, separately in each stress-free phase. The search for the tetragonal phase leans against forms in which Hf and Zr lose their eighth bond, and of two searches for a sevenfold phase, one that keeps it whole is preferred to one that half collapses. Two cells' levels are lined up by the mean electrostatic potential at their O atoms. There is no vibrational, surface or interface energy.", "known_errors": ["The checks against measurements give mean differences, for r²SCAN+rVV10 unless another method is named. Our marks were set beforehand. A value's is in brackets, and changes between compositions or stresses have to be within 50% of their size, with 80% going the right way.", "The polar phase's lattice constants, against measured ones of HfO2 with Ce, Y or Zr and of ZrO2: 0.6% off on 16 values (mark 1%). This met our marks.", "The HSE06 gap, against a film of Hf0.5Zr0.5O2: 6% too high on 1 value (mark 10%). This met our marks.", "The tetragonal phase's energy over the monoclinic's at 0 K, against the heats of that change in hot HfO2 and ZrO2: 28% too high on 2 values (mark 30%); the change is 98% off. This missed our marks.", "Whether the dopants with which one lab found a high remanent polarisation (Y, La, Sr, Ba, Nd, Sm and Er) favour polar over monoclinic HfO2, at 6.25%, more than those with a low one (Al, Ga, In, Mg, Co and Ni): 42 of 42 pairs go the right way. This met our marks. The order within either group wasn't tested.", "Which way HfO2's phases move with more Y, Sr, Ba, Mg or Ce, against experiment: 5 of 6 go the right way. This met our marks. The wrong one is Mg's.", "Other dopants weren't checked, nor the effects of vacancies or strain.", "VASP's r²SCAN+rVV10 differs by 6% on 23 energies (of 36 meV per formula unit on average).", "In undoped crystals, on 33 energies (of 47 meV per formula unit on average), the differences from the RPA are 6% for r²SCAN+rVV10, 33% for r²SCAN, 13% for PBEsol, 35% for LDA and 50% for HSE06.", "A doped cell's stress-free phases are searched twice, the second time harder. So a lower form may remain.", "Another quasi-random arrangement of the dopants changed 84 energies between phases by 24% on average, and 28 meV per formula unit at most."], "doubts": ["Some of these results are doubtful; see the notes after them."], "energy_over_the_polar_phase_meV_per_formula_unit": {"monoclinic (P2₁/c)": {"r²SCAN+rVV10": -51.0, "r²SCAN": -64.2, "PBEsol": -63.9, "LDA": -55.7, "HSE06": -70.6, "methods_agree_on_the_sign": "yes"}, "antipolar orthorhombic (Pbca)": {"r²SCAN+rVV10": -25.7, "r²SCAN": -23.2, "PBEsol": -23.6, "LDA": -25.1, "HSE06": -21.9, "methods_agree_on_the_sign": "yes"}, "tetragonal (P4₂/nmc)": {"r²SCAN+rVV10": 60.3, "r²SCAN": 55.7, "PBEsol": 53.4, "LDA": 54.1, "HSE06": 48.7, "methods_agree_on_the_sign": "yes"}, "non-polar orthorhombic (Pbcn)": {"r²SCAN+rVV10": 31.6, "r²SCAN": -13.9, "PBEsol": 32.0, "LDA": 88.7, "HSE06": -37.6, "methods_agree_on_the_sign": "no"}}, "lowest_of_these": {"r²SCAN+rVV10": "monoclinic", "r²SCAN": "monoclinic", "PBEsol": "monoclinic", "LDA": "monoclinic", "HSE06": "monoclinic"}, "changes": {"from": "HfO2, stress-free", "the monoclinic (P2₁/c) phase's energy over the polar phase's, in meV per formula unit": {"r²SCAN+rVV10": -6.8, "r²SCAN": -2.5, "PBEsol": -3.1, "LDA": -6.1, "HSE06": -1.3, "methods_agree_on_the_sign": "too close to tell"}, "the antipolar orthorhombic (Pbca) phase's energy over the polar phase's, in meV per formula unit": {"r²SCAN+rVV10": -5.9, "r²SCAN": -7.2, "PBEsol": -6.9, "LDA": -6.5, "HSE06": -8.5, "methods_agree_on_the_sign": "yes"}, "the tetragonal (P4₂/nmc) phase's energy over the polar phase's, in meV per formula unit": {"r²SCAN+rVV10": -21.0, "r²SCAN": -27.0, "PBEsol": -21.9, "LDA": -14.2, "HSE06": -28.5, "methods_agree_on_the_sign": "yes"}, "the non-polar orthorhombic (Pbcn) phase's energy over the polar phase's, in meV per formula unit": {"r²SCAN+rVV10": -34.3, "r²SCAN": -34.3, "PBEsol": -30.6, "LDA": -34.3, "HSE06": -33.5, "methods_agree_on_the_sign": "yes"}, "the polar phase's gap, in eV": {"r²SCAN+rVV10": -1.67, "r²SCAN": -1.67, "PBEsol": -1.55, "LDA": -1.64, "HSE06": -1.96, "methods_agree_on_the_sign": "yes"}, "the polar phase's last filled and first empty levels, in eV": {"HSE06": [1.72, -0.24]}}, "phases": {"polar orthorhombic (Pca2₁)": {"search": "PET-MAD relaxed 171 starts, of which 171 kept this phase, and r²SCAN+rVV10 refined 12.", "r²SCAN+rVV10": {"a_b_c_A": [5.262, 5.054, 5.057], "volume_per_cation_site_A3": 33.63, "by_element": {"Hf": {"coordination": 6.7, "bond_A": 2.14, "bader_charge_e": 2.71}, "O": {"coordination": 3.4, "bond_A": 2.135, "bader_charge_e": -1.36}, "S": {"coordination": 3.3, "bond_A": 2.459, "bader_charge_e": -1.15}}, "mean_anion_shifts_from_fluorite_A": {"tetragonal_along_a": 0.362, "polar_along_c": 0.321, "antipolar_along_c": 0.323}, "rms_shift_from_the_pure_phase_A": 0.13}, "r²SCAN": {"a_b_c_A": [5.277, 5.068, 5.075]}, "PBEsol": {"a_b_c_A": [5.259, 5.054, 5.054]}, "LDA": {"a_b_c_A": [5.214, 5.013, 5.007]}, "gap_eV": {"r²SCAN+rVV10": 3.31, "r²SCAN": 3.31, "PBEsol": 2.83, "LDA": 2.73, "HSE06": 4.18}, "lowest_sites_found": [{"what": "S", "bonded_sites": ["Hf", "Hf", "Hf"]}, {"what": "S", "bonded_sites": ["Hf", "Hf", "Hf"]}]}, "monoclinic (P2₁/c)": {"search": "PET-MAD relaxed 171 starts, of which 171 kept this phase, and r²SCAN+rVV10 refined 17.", "r²SCAN+rVV10": {"a_b_c_A": [5.215, 5.107, 5.241], "angles_deg": [90.0, 90.0, 98.9], "volume_per_cation_site_A3": 34.48, "by_element": {"Hf": {"coordination": 6.7, "bond_A": 2.136, "bader_charge_e": 2.71}, "O": {"coordination": 3.4, "bond_A": 2.133, "bader_charge_e": -1.36}, "S": {"coordination": 3.5, "bond_A": 2.496, "bader_charge_e": -1.16}}}, "r²SCAN": {"a_b_c_A": [5.251, 5.132, 5.242], "angles_deg": [90.0, 90.0, 99.1]}, "PBEsol": {"a_b_c_A": [5.226, 5.111, 5.235], "angles_deg": [90.0, 90.0, 99.2]}, "LDA": {"a_b_c_A": [5.171, 5.063, 5.198], "angles_deg": [90.0, 90.0, 99.1]}, "gap_eV": {"r²SCAN+rVV10": 3.26, "r²SCAN": 3.24, "PBEsol": 2.71, "LDA": 2.62, "HSE06": 4.13}, "last_filled_and_first_empty_levels'_shifts_from_the_polar_phase_eV": {"HSE06": [-0.05, -0.1]}, "lowest_sites_found": [{"what": "S", "bonded_sites": ["Hf", "Hf", "Hf"]}, {"what": "S", "bonded_sites": ["Hf", "Hf", "Hf"]}]}, "antipolar orthorhombic (Pbca)": {"search": "PET-MAD relaxed 171 starts, of which 171 kept this phase, and r²SCAN+rVV10 refined 16.", "r²SCAN+rVV10": {"a_b_c_A": [5.26, 5.019, 5.073], "volume_per_cation_site_A3": 33.48, "by_element": {"Hf": {"coordination": 6.7, "bond_A": 2.142, "bader_charge_e": 2.71}, "O": {"coordination": 3.4, "bond_A": 2.137, "bader_charge_e": -1.36}, "S": {"coordination": 3.6, "bond_A": 2.474, "bader_charge_e": -1.16}}}, "r²SCAN": {"a_b_c_A": [5.27, 5.034, 5.088]}, "PBEsol": {"a_b_c_A": [5.258, 5.016, 5.069]}, "LDA": {"a_b_c_A": [5.217, 4.974, 5.024]}, "gap_eV": {"r²SCAN+rVV10": 3.93, "r²SCAN": 3.94, "PBEsol": 3.39, "LDA": 3.3, "HSE06": 4.88}, "last_filled_and_first_empty_levels'_shifts_from_the_polar_phase_eV": {"HSE06": [-0.86, -0.17]}, "lowest_sites_found": [{"what": "S", "bonded_sites": ["Hf", "Hf", "Hf"]}, {"what": "S", "bonded_sites": ["Hf", "Hf", "Hf"]}]}, "tetragonal (P4₂/nmc)": {"search": "PET-MAD relaxed 371 starts, of which 170 kept this phase, and r²SCAN+rVV10 refined 18.", "r²SCAN+rVV10": {"a_b_c_A": [5.2, 5.107, 5.114], "volume_per_cation_site_A3": 33.95, "by_element": {"Hf": {"coordination": 6.6, "bond_A": 2.139, "bader_charge_e": 2.72}, "O": {"coordination": 3.4, "bond_A": 2.139, "bader_charge_e": -1.36}, "S": {"coordination": 3.9, "bond_A": 2.55, "bader_charge_e": -1.19}}, "rms_shift_from_the_pure_phase_A": 0.38, "share_of_Hf_and_Zr_with_eight_bonds_of_those_that_vacancies_allow": 0.31}, "r²SCAN": {"a_b_c_A": [5.218, 5.119, 5.127]}, "PBEsol": {"a_b_c_A": [5.195, 5.104, 5.112]}, "LDA": {"a_b_c_A": [5.144, 5.061, 5.069]}, "gap_eV": {"r²SCAN+rVV10": 3.91, "r²SCAN": 3.95, "PBEsol": 3.38, "LDA": 3.27, "HSE06": 4.88}, "last_filled_and_first_empty_levels'_shifts_from_the_polar_phase_eV": {"HSE06": [-0.72, -0.02]}, "lowest_sites_found": [{"what": "S", "bonded_sites": ["Hf", "Hf", "Hf", "Hf"]}, {"what": "S", "bonded_sites": ["Hf", "Hf", "Hf", "Hf"]}]}, "non-polar orthorhombic (Pbcn)": {"search": "PET-MAD relaxed 171 starts, of which 171 kept this phase, and r²SCAN+rVV10 refined 18.", "r²SCAN+rVV10": {"a_b_c_A": [5.72, 4.949, 5.224], "volume_per_cation_site_A3": 36.97, "by_element": {"Hf": {"coordination": 5.7, "bond_A": 2.086, "bader_charge_e": 2.72}, "O": {"coordination": 2.9, "bond_A": 2.084, "bader_charge_e": -1.37}, "S": {"coordination": 3.7, "bond_A": 2.514, "bader_charge_e": -1.19}}}, "r²SCAN": {"a_b_c_A": [5.754, 4.95, 5.243]}, "PBEsol": {"a_b_c_A": [5.72, 4.951, 5.22]}, "LDA": {"a_b_c_A": [5.637, 4.932, 5.165]}, "gap_eV": {"r²SCAN+rVV10": 3.9, "r²SCAN": 3.88, "PBEsol": 3.34, "LDA": 3.27, "HSE06": 4.78}, "last_filled_and_first_empty_levels'_shifts_from_the_polar_phase_eV": {"HSE06": [-0.42, 0.18]}, "lowest_sites_found": [{"what": "S", "bonded_sites": ["Hf", "Hf", "Hf"]}, {"what": "S", "bonded_sites": ["Hf", "Hf", "Hf"]}]}}, "r²SCAN+rVV10_structure_of_the_polar_phase": {"cell_A": [[10.524, 0.0, 0.0], [0.0, 10.109, 0.0], [0.0, 0.0, 10.114]], "fractional_positions": {"Hf": "0.0147 0.0049 0.9979; 0.0176 0.0063 0.5039; 0.9746 0.2127 0.2554; 0.9821 0.2427 0.7487; 0.0125 0.5158 0.9870; 0.0177 0.5048 0.4970; 0.9791 0.7424 0.2483; 0.9825 0.7403 0.7456; 0.2357 0.0100 0.2507; 0.2328 0.0121 0.7460; 0.2605 0.2363 0.9890; 0.2697 0.2468 0.4956; 0.2379 0.5548 0.2575; 0.2321 0.5078 0.7463; 0.2676 0.7455 0.9959; 0.2680 0.7479 0.5088; 0.5151 0.0101 0.9982; 0.5167 0.0075 0.5038; 0.4993 0.2316 0.2549; 0.4827 0.2410 0.7493; 0.5143 0.5058 0.0024; 0.5184 0.5071 0.5037; 0.4894 0.7439 0.2542; 0.4846 0.7396 0.7526; 0.7314 0.0020 0.2505; 0.7340 0.0077 0.7526; 0.7655 0.2413 0.0008; 0.7667 0.2405 0.5055; 0.7351 0.5053 0.2493; 0.7325 0.5071 0.7504; 0.7627 0.7396 0.9984; 0.7666 0.7390 0.5001", "O": "0.1249 0.1407 0.1200; 0.1174 0.1415 0.3755; 0.1329 0.1488 0.6230; 0.1150 0.1432 0.8711; 0.1943 0.4287 0.4631; 0.0592 0.4164 0.6903; 0.1797 0.4103 0.9317; 0.1284 0.6599 0.1182; 0.1209 0.6646 0.3795; 0.1306 0.6474 0.6252; 0.1186 0.6484 0.8708; 0.0628 0.9138 0.1873; 0.1890 0.9170 0.4394; 0.0663 0.9115 0.6831; 0.1845 0.9137 0.9324; 0.3820 0.1023 0.1221; 0.3751 0.0983 0.3749; 0.3813 0.1052 0.6239; 0.3672 0.1022 0.8715; 0.4464 0.3310 0.4471; 0.3142 0.3353 0.6882; 0.4308 0.3370 0.9340; 0.3849 0.6120 0.1265; 0.3744 0.6114 0.3835; 0.3839 0.6053 0.6289; 0.3653 0.6034 0.8770; 0.3137 0.8361 0.1889; 0.4369 0.8387 0.4370; 0.3161 0.8395 0.6882; 0.4354 0.8387 0.9335; 0.6321 0.1398 0.1252; 0.6238 0.1397 0.3801; 0.6324 0.1427 0.6287; 0.6161 0.1463 0.8767; 0.5651 0.4084 0.1837; 0.6880 0.4102 0.4341; 0.5650 0.4118 0.6864; 0.6828 0.4115 0.9355; 0.6313 0.6433 0.1264; 0.6189 0.6405 0.3754; 0.6333 0.6439 0.6265; 0.6157 0.6428 0.8767; 0.5641 0.9110 0.1810; 0.6813 0.9047 0.4294; 0.5658 0.9094 0.6849; 0.6837 0.9118 0.9327; 0.8758 0.0934 0.1235; 0.8652 0.0963 0.3789; 0.8825 0.1025 0.6280; 0.8672 0.1059 0.8765; 0.8060 0.3246 0.1885; 0.9366 0.3257 0.4517; 0.8107 0.3352 0.6890; 0.9316 0.3406 0.9342; 0.8753 0.6089 0.1159; 0.8653 0.6075 0.3734; 0.8822 0.6026 0.6221; 0.8657 0.6065 0.8697; 0.8128 0.8358 0.1820; 0.9333 0.8394 0.4329; 0.8156 0.8388 0.6812; 0.9328 0.8364 0.9309", "S": "0.0392 0.4353 0.2202; 0.2942 0.3309 0.2145"}}, "notes_on_the_results": {"doubts": ["The cell that is listed as tetragonal is so only on average. It has distorted with the cell's own period, and only 31% of the Hf and Zr that could have eight bonds keep them. An undistorted tetragonal phase would lie higher."]}, "run_times": ["one phase's search with PET-MAD, and its r²SCAN+rVV10 relaxations in our DFT code, 10 runs (96 atoms): 784 to 6,123 s each on 8 vCPUs (AMD EPYC, AMD EPYC 9755, Intel Xeon, Intel Xeon 6975P-C).", "tighter r²SCAN+rVV10 relaxations of the phases in our DFT code, 5 runs (96 atoms): 69 to 96 s each on 8 vCPUs (AMD EPYC 9755).", "r²SCAN+rVV10 single points in our DFT code, with a search for lower electronic states and Bader charges (96 atoms): 2,863 s on 8 vCPUs (AMD EPYC 9755).", "the phases, bands and saddle relaxed again in r²SCAN, in our DFT code, with steps from PET-MAD (96 atoms): 2,601 s on 8 vCPUs (AMD EPYC 9755).", "tighter r²SCAN relaxations of the phases in our DFT code (96 atoms): 382 s on 8 vCPUs (AMD EPYC 9755).", "r²SCAN single points in our DFT code, with a search for lower electronic states (96 atoms): 1,039 s on 8 vCPUs (AMD EPYC 9755).", "the phases, bands and saddle relaxed again in PBEsol, in our DFT code, with steps from PET-MAD (96 atoms): 1,847 s on 8 vCPUs (AMD EPYC 9755).", "tighter PBEsol relaxations of the phases in our DFT code (96 atoms): 338 s on 8 vCPUs (AMD EPYC 9755).", "PBEsol single points in our DFT code, with a search for lower electronic states (96 atoms): 294 s on 8 vCPUs (AMD EPYC 9755).", "the phases, bands and saddle relaxed again in LDA, in our DFT code, with steps from PET-MAD (96 atoms): 4,144 s on 8 vCPUs (AMD EPYC 9755).", "tighter LDA relaxations of the phases in our DFT code (96 atoms): 319 s on 8 vCPUs (AMD EPYC 9755).", "LDA single points in our DFT code, with a search for lower electronic states (96 atoms): 225 s on 8 vCPUs (AMD EPYC 9755).", "HSE06 single points in our DFT code, with a search for lower electronic states, 2 runs (96 atoms): 82 to 97 s each on one H100."]}